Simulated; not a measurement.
{"formula": "AuAlTe2", "space_group": "Cc", "property": "effective masses", "method": {"name": "r²SCAN+rVV10 without spin–orbit coupling or phonons, as the bare bands' conductivity masses, averaged over each edge's carriers at 300 K", "program": "The DFT code and BoltzTraP2 26.3.1", "known_error": "In our tests against HSE06 with spin–orbit coupling, r²SCAN's mean masses were 8% off for the electrons of 12 semiconductors and 13% off for the holes of nine, which were mostly too light."}, "notes": ["A carrier's mass is the harmonic mean over directions.", "The distance to the next band is the least at one k-point, among the states within 0.1 eV of the edge.", "Spin–orbit coupling on its heavy atoms can change the masses markedly.", "The remaining notes are on the crystal's structure and ground state.", "Without spin–orbit coupling, a narrow gap in r²SCAN+rVV10 of a compound of Sb, Te, Hg or Tl can be too wide as well as too narrow.", "With spin–orbit coupling a gap in r²SCAN+rVV10 is usually too narrow, so it needn't be nearer the real one than the gap without."], "values": {"electron_mass_mₑ": 0.45, "electron_masses_by_direction_mₑ": {"at 2° from the normal to the ab plane": 0.22, "along b": 0.92, "at 2° from a": 0.96}, "electron_mass_within_layers_mₑ": 0.36, "electron_density_of_states_mass_mₑ": 0.67, "effective_density_of_conduction_states_at_300_K_per_cm3": 1.4e+19, "conduction_bottom_at": "Γ", "distance_to_the_next_conduction_band_eV": 0.37, "hole_mass_mₑ": 0.35, "hole_masses_by_direction_mₑ": {"at 4° from a": 0.17, "along b": 0.5, "at 4° from the normal to the ab plane": 1.6}, "hole_mass_within_layers_mₑ": 0.3, "hole_density_of_states_mass_mₑ": 0.48, "effective_density_of_valence_states_at_300_K_per_cm3": 8.4e+18, "valence_top_at": "Γ", "distance_to_the_next_valence_band_eV": 0.8}, "structure": {"cell": {"a": 8.422, "b": 11.79, "c": 6.274, "beta": 129.71}, "sites": [["Au", "4a", 0, 0.2252, 0], ["Al", "4a", 0.0974, 0.243, 0.6879], ["Te", "4a", 0.332, 0.0997, 0.1369], ["Te", "4a", 0.3643, 0.3815, 0.7409]], "relaxed_in": "r²SCAN+rVV10", "starting_structure": "a calculated one from the Alexandria database"}, "ground_state": {"method": "r²SCAN+rVV10", "program": "dft", "energy_above_hull_meV_per_atom": 44, "magnetic_order": "none"}, "notes_on_the_results": {"notes": ["The remaining notes are on the crystal's structure and ground state.", "Another structure of this formula, one from OQMD in space group Ibam, lies 37 meV per atom below the crystal."]}, "run_times": {"this_property": ["r²SCAN+rVV10 single point with band energies, 6 runs (8 atoms, 36 k-points): from 8 s (bands at 72 k-points) to 19 s (bands at 278 k-points) on 16 vCPUs (AMD EPYC), summing to 88 s.", "BoltzTraP2, band interpolation and Boltzmann transport (8 atoms, 3 bands, 653 irreducible k-points): 28 s on 4 vCPUs (AMD EPYC).", "Together these used 25 vCPU-minutes."]}}